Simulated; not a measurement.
{"title": "On bare amorphous Al₂O₃, one Al atom takes 3 Cl and then 1 PMe₃", "sort": "ligand addition", "process": "A model of a step in thermal atomic layer etching. Materials and reagents are varied systematically, so this pair needn't be a known or workable etch.", "surface": "bare amorphous Al₂O₃. The reacting atom is one of the top Al atoms, chosen for its low coordination. It starts with 3 O as neighbours.", "notation": "Each energy is that of its equation's right side less the left, so it's negative where energy is released. What isn't in square brackets is a gas. PMe₃ is trimethylphosphine.", "series": [{"series": "On oxides, a metal atom takes 3 Cl and then 1 PMe₃", "what_changes": "the surface", "here": "bare amorphous Al₂O₃"}, {"series": "On bare amorphous Al₂O₃, one Al atom takes 3 Cl and then 1 of a neutral base", "what_changes": "the ligand", "here": "PMe₃"}, {"series": "On bare amorphous Al₂O₃, one Al atom takes 3 Cl and then one PMe₃ after another", "what_changes": "their number", "here": 1}], "method": {"slab": "The slab was cut from a glass that the learned potential PET-MAD-S 1.6 quenched from the melt, and that r²SCAN+rVV10 relaxed to zero stress. Its lower part is held, and carries three split water molecules. That potential placed the water, and annealed the slab, and r²SCAN+rVV10 then chose among several forms. For this record DFT relaxed all but the 52 held atoms of the slab's 99 (Al₃₆H₆O₅₇), in a periodic cell of 10.36 by 10.70 Å at 90° (1.11 nm²) that is 30 Å high.", "dft": "Plane-wave PAW DFT in our DFT code, with a cutoff of 570 eV (around which the plane waves fade out), the Γ point alone, Gaussian smearing of 0.02 eV and a dipole correction. Each gas is one molecule in a box, at the same cutoff. Structures were converged on r²SCAN+rVV10's own forces, to 0.03 eV/Å unless a doubt says otherwise, by our optimiser, in which a learned potential only chooses the next point. Each energy is then a single point with a search for lower electronic states, magnetic ones included. The values in HSE06-D3(BJ), rev-vdW-DF2, RPBE and ωB97M-V are such single points on r²SCAN+rVV10's structures, and not those methods' own minima or saddles. RPBE has no dispersion term, so can put a state that dispersion binds, as it does a large adsorbed molecule, far too high.", "search": "Each changed surface was searched with the potential PET-MAD-S 1.6, learned from r²SCAN without spin, with D3(BJ) added, in 624 to 864 relaxations from random starts, short hot dynamics, ligands placed anew, hops of anions and hops of protons. Only forms in which every ligand is whole and bonded to the reacting atom, and no other metal atom has moved by over 1.6 Å, were counted. Those counts include a deeper search, from new starts and with more moves of anions, for the surface with 3 Cl on its Al atom and 3 H on its O atoms, the surface with 3 Cl and 1 PMe₃ on its Al atom and 3 H on its O atoms and the surface without its Al atom and with 3 H in its place. Some of its starts had the Cl and OH where other ligands' searches had put them. The vacancy was also searched without the limit on moves, which gained 0.1 eV at most. More starts were then made from these states' forms and their relatives' (with other ligands, or more or fewer, on this slab or a like one), and most were first relaxed and ranked with a second learned potential. Such a start led DFT to the given form of [the surface with 3 Cl and 1 PMe₃ on its Al atom and 3 H on its O atoms]. This record's counts and times leave out that ranking, and the starts that weren't kept. Molecules' shapes and spins were searched with the learned potential OrbMol-v2. DFT relaxed the lowest one or few of each, and its own lowest is given. A lower form may exist."}, "known_errors": ["This sort of step hasn't been checked against measurements on surfaces.", "A search with twice the effort and another seed led DFT to a form of one of the changed surfaces over 0.1 eV lower in 11 of 46 repeated cases (by up to 1.33 eV). Those repeats were made without any deeper search. On halides, slabs with 1.5 to 2.1 times the atoms changed 12 cases' energies by 0.076 eV on average (2.1% of their mean size), and by at most 0.22. VASP, on the same structures and where it found the same total moments, changed 26 cases' energies by 0.035 eV on average (1.3% of their mean size), and by at most 0.18. A finer k-mesh changed 24 cases' energies by 0.007 eV on average (0.2% of their mean size), and by at most 0.08.", "With two or more ligands on the atom, one search alone can miss a far lower form. ", "Molecules and crystals passed our check of the changes between like cases, against measured or tabulated enthalpies, which include the vibrations that these energies lack. r²SCAN+rVV10's mean errors, with their shares of the enthalpies' mean size, were 0.17 eV (5%) for 19 sublimations of halides, 0.10 eV (9%) for 13 gaseous dimers and adducts, 0.31 eV (33%) for 9 gas reactions that each exchange two to four F for Cl (half of it from InF₃ alone) and 0.33 eV (35%) for 4 reactions that form gaseous acetylacetonates. In the first two groups its values mostly lie above the enthalpies. On r²SCAN+rVV10's structures the four shares were 4, 8, 50 and 52% in HSE06-D3(BJ); 11, 10, 39 and 46% in rev-vdW-DF2; 43, 42, 41 and 53% in RPBE; 4, 5, 35 and 24% in ωB97M-V.", "Energies are electronic ones, extrapolated to no smearing, with no zero-point, thermal or entropy terms and no spin–orbit coupling. They hold for this slab and coverage, and the slab's size wasn't varied for this case.", "These are differences between minima. No barrier was calculated, nor any decomposition of the ligands, and each gas is the one written molecule, though some would condense or form larger ones."], "doubts": ["This is one patch of 1.1 nm² of one glass, whose sites differ from each other and from other patches'."], "values": [{"quantity": "energy to take up the last ligand", "definition": "[the surface with 3 Cl on its Al atom and 3 H on its O atoms] + PMe₃ → [the surface with 3 Cl and 1 PMe₃ on its Al atom and 3 H on its O atoms]", "eV": {"r²SCAN+rVV10": -1.06, "HSE06-D3(BJ)": -1.15, "rev-vdW-DF2": -0.96, "ωB97M-V": -1.04}}, {"quantity": "energy for the atom to leave with its ligands", "definition": "[the surface with 3 Cl and 1 PMe₃ on its Al atom and 3 H on its O atoms] → [the surface without its Al atom and with 3 H in its place] + AlCl₃(PMe₃)", "eV": {"r²SCAN+rVV10": 2.66, "HSE06-D3(BJ)": 2.78, "rev-vdW-DF2": 2.39, "ωB97M-V": 2.84}}, {"quantity": "energy of the whole removal from this site", "definition": "[the starting surface] + 3 HCl + PMe₃ → [the surface without its Al atom and with 3 H in its place] + AlCl₃(PMe₃)", "eV": {"r²SCAN+rVV10": -3.78, "HSE06-D3(BJ)": -3.75, "rev-vdW-DF2": -3.42, "RPBE": -3.04, "ωB97M-V": -3.52}, "agreement": "The 4 methods with dispersion agree on the sign, and span 0.36 eV, or 10% of r²SCAN+rVV10's value. RPBE, without dispersion, has the same sign as r²SCAN+rVV10."}], "notes": ["In the search for the surface with 3 Cl on its Al atom and 3 H on its O atoms, the learned potential met a form 0.72 eV below its own lowest, in which a ligand was no longer bonded to the reacting atom, and which DFT didn't calculate. That form was passed over, so the state may be metastable.", "With 3 Cl, 1 proton lies under the surface, and no way there was calculated. So that state's energy isn't that of binding on top.", "With 3 Cl, 1 of the surface's own O has changed site. That state's energy includes this, on which the methods can differ much.", "With 3 Cl, the Al atom has moved 2.4 Å from its site.", "In the search for the surface with 3 Cl and 1 PMe₃ on its Al atom and 3 H on its O atoms, the learned potential met a form 0.21 eV below the given one, in which a ligand was no longer bonded to the reacting atom, and which DFT didn't calculate. That form was passed over, so the state may be metastable.", "With 3 Cl and 1 PMe₃, 1 proton lies under the surface, and no way there was calculated. So that state's energy isn't that of binding on top.", "With 3 Cl and 1 PMe₃, 1 of the surface's own O has changed site. That state's energy includes this, on which the methods can differ much.", "With 3 Cl and 1 PMe₃, the Al atom has moved 2.4 Å from its site, and is already partly removed.", "Around the vacancy, 1 of the surface's own O has changed site. That state's energy includes this, on which the methods can differ much."], "states": {"about": "All of these are r²SCAN+rVV10's, unless a key names another method. An atom's number is its place in the cell, and a bonded neighbour is any atom within about 1.3 times the sum of the covalent radii. A slab's gap and edges are those of the whole thin slab at its k-points, surface states and underside included, so they aren't the material's own. Where a molecule has no bound empty level, its LUMO is a state of its box. The dipole is the whole cell's, and is positive where its positive end is on top. Numbers differ from state to state. Positions are those of the reacting atom, its ligands and their bonded neighbours, or of the atoms around a vacancy, with the vacuum along +z.", "each": [{"state": "the starting surface", "formula": "Al₃₆H₆O₅₇", "bonded_neighbours_Å": {"Al88": "O71 1.67, O82 1.67, O61 1.76"}, "bonds_that_tie_it_to_the_surface_Å": {"Al88": [1.67, 1.67, 1.76]}, "bader_charges_e": {"Al88": 2.54}, "gap_eV": {"r²SCAN+rVV10": 4.33, "HSE06-D3(BJ)": 5.39}, "band_edges_from_the_vacuum_eV": {"r²SCAN+rVV10": {"highest_filled": -7.2, "lowest_empty": -2.87}, "HSE06-D3(BJ)": {"highest_filled": -8.03, "lowest_empty": -2.64}}, "dipole_e_Å": -0.65, "positions_Å": "O61 0.70 5.59 14.79; O71 -1.60 6.80 16.09; O82 1.18 8.15 15.52; Al88 -0.02 6.99 15.59"}, {"state": "the surface with 3 Cl on its Al atom and 3 H on its O atoms", "formula": "Al₃₆H₉O₅₇Cl₃", "other_starts_relaxed_by_dft_lie_higher_by_eV": [0.13, 0.3, 0.41, 0.65, 0.65], "bonded_neighbours_Å": {"Al88": "O82 1.77, O81 1.87, Cl102 2.19, Cl104 2.30, Cl100 2.40", "H101": "O69 0.97", "H103": "O76 0.97", "H105": "O61 0.96"}, "bonds_that_tie_it_to_the_surface_Å": {"Al88": [1.77, 1.87]}, "ligands'_bonds_to_metal_atoms_Å": ["Cl: Cl100–Al75 2.25, Cl100–Al88 2.40", "Cl: Cl102–Al88 2.19", "Cl: Cl104–Al88 2.30, Cl104–Al89 2.37"], "rise_from_its_starting_place_Å": 0.82, "bader_charges_e": {"Al88": 2.53, "Cl100": -0.84, "Cl102": -0.82, "Cl104": -0.84, "sum over the ligands": -2.51}, "gap_eV": {"r²SCAN+rVV10": 4.47, "HSE06-D3(BJ)": 5.56}, "dipole_e_Å": -0.55}, {"state": "the surface with 3 Cl and 1 PMe₃ on its Al atom and 3 H on its O atoms", "formula": "Al₃₆PC₃H₁₈O₅₇Cl₃", "other_starts_relaxed_by_dft_lie_higher_by_eV": [0.12, 0.2, 0.39, 0.53, 0.64, 0.93, 0.98, 1.1, 1.24], "bonded_neighbours_Å": {"Al88": "O61 1.84, O90 1.86, Cl105 2.26, Cl104 2.45, Cl103 2.47, P106 2.49", "H100": "O69 0.97", "H101": "O67 0.98", "H102": "O82 0.96"}, "bonds_that_tie_it_to_the_surface_Å": {"Al88": [1.84, 1.86]}, "ligands'_bonds_to_metal_atoms_Å": ["Cl: Cl103–Al75 2.30, Cl103–Al88 2.47", "Cl: Cl104–Al88 2.45, Cl104–Al89 2.38", "Cl: Cl105–Al88 2.26", "PMe₃: P106–Al88 2.49"], "rise_from_its_starting_place_Å": 1.1, "bader_charges_e": {"Al88": 2.51, "Cl103": -0.85, "Cl104": -0.84, "Cl105": -0.83, "P106": 1.57, "sum over the ligands": -2.47}, "gap_eV": {"r²SCAN+rVV10": 4.58, "HSE06-D3(BJ)": 5.41}, "band_edges_from_the_vacuum_eV": {"r²SCAN+rVV10": {"highest_filled": -6.03, "lowest_empty": -1.45}, "HSE06-D3(BJ)": {"highest_filled": -6.64, "lowest_empty": -1.24}}, "dipole_e_Å": 0.19, "positions_Å": "O61 0.55 5.14 15.06; O67 -3.06 3.24 12.93; O69 2.85 3.96 15.01; Al75 -1.44 2.42 15.43; O82 1.53 7.44 15.13; Al88 -0.23 4.88 16.70; Al89 -2.70 5.56 15.08; O90 -1.73 4.22 15.83; H100 2.54 3.70 15.89; H101 -3.14 4.11 12.49; H102 0.60 7.61 15.33; Cl103 0.07 2.48 17.17; Cl104 -1.42 7.01 16.47; Cl105 1.72 5.40 17.71; P106 -1.32 4.95 18.94; C107 -3.13 4.76 18.88; C108 -1.06 6.51 19.84; C109 -0.78 3.71 20.15; H110 -3.56 4.76 19.88; H111 -3.38 3.83 18.38; H112 -3.56 5.58 18.31; H113 -1.53 6.47 20.82; H114 -1.49 7.34 19.27; H115 0.01 6.68 19.95; H116 0.31 3.74 20.22; H117 -1.22 3.91 21.13; H118 -1.07 2.71 19.81"}, {"state": "PMe₃", "formula": "PC₃H₉", "bader_charges_e": {"P1": 1.6}}, {"state": "the surface without its Al atom and with 3 H in its place", "formula": "Al₃₅H₉O₅₇", "other_starts_relaxed_by_dft_lie_higher_by_eV": [0.63, 0.64, 0.72, 0.78, 0.79], "bonded_neighbours_Å": {"H99": "O71 0.96", "H100": "O82 1.01", "H101": "O61 0.96", "O61": "H101 0.96, Al73 1.76", "O82": "H100 1.01, Al80 1.75, Al54 1.78", "Al54": "O79 1.78, O82 1.78, O56 1.88, O42 1.93, O89 1.96", "Al80": "O69 1.67, O82 1.75, O46 1.79, O76 1.82", "Al73": "O85 1.70, O61 1.76, O57 1.81, O76 1.83", "Al88": "O89 1.73, O56 1.75, O81 1.78, O78 1.82", "Al75": "O89 1.80, O71 1.81, O77 1.82, O79 1.85, O67 1.91", "Al63": "O48 1.81, O79 1.82, O66 1.86, O52 1.86, O77 1.94"}, "gap_eV": {"r²SCAN+rVV10": 4.41, "HSE06-D3(BJ)": 5.43}, "dipole_e_Å": -0.17, "positions_Å": "Al54 9.90 4.70 13.91; O61 11.55 8.04 15.50; Al63 10.73 1.31 13.69; O71 7.02 2.21 15.61; Al73 13.11 8.31 14.74; Al75 8.63 2.67 14.93; Al80 12.75 5.33 14.39; O82 11.09 5.69 14.79; Al88 7.49 5.47 14.79; H99 6.67 2.26 16.50; H100 10.97 6.64 15.09; H101 11.05 8.84 15.70"}, {"state": "AlCl₃(PMe₃)", "formula": "AlPC₃H₉Cl₃", "other_starts_relaxed_by_dft_lie_higher_by_eV": [0.0], "bonded_neighbours_Å": {"Al1": "Cl2 2.12, Cl4 2.12, Cl3 2.12, P5 2.40"}, "bader_charges_e": {"Al1": 2.44, "Cl2": -0.84, "Cl3": -0.84, "Cl4": -0.84, "P5": 1.55}, "homo_lumo_gap_eV": {"r²SCAN+rVV10": 6.62, "HSE06-D3(BJ)": 6.85}, "positions_Å": "Al1 7.62 9.76 7.57; Cl2 9.21 10.77 6.58; Cl3 6.32 8.66 6.31; Cl4 6.69 10.85 9.13; P5 8.77 8.03 8.76; C6 9.70 6.93 7.66; C7 9.98 8.68 9.95; C8 7.65 6.97 9.71; H9 10.43 7.51 7.10; H10 9.01 6.47 6.96; H11 10.21 6.15 8.23; H12 10.49 7.87 10.47; H13 10.71 9.29 9.42; H14 9.46 9.31 10.67; H15 7.10 7.58 10.42; H16 8.20 6.19 10.24; H17 6.94 6.51 9.03"}, {"state": "HCl", "formula": "HCl", "bonded_neighbours_Å": {"H1": "Cl2 1.28"}, "bader_charges_e": {"H1": 0.29, "Cl2": -0.29}}]}, "run_times": ["r²SCAN+rVV10 relaxation in our DFT code, with the learned potential PET-MAD choosing the steps, 30 runs (99 to 118 atoms): 27 to 332 s each on 16 vCPUs (AMD EPYC, AMD EPYC 9755, Intel Xeon, Intel Xeon 6975P-C).", "r²SCAN+rVV10 single point in our DFT code, with a search for lower electronic states, 30 runs (99 to 118 atoms): 37 to 323 s each on 16 vCPUs (AMD EPYC, AMD EPYC 9755, Intel Xeon, Intel Xeon 6975P-C).", "search for low forms with the learned potential PET-MAD and D3(BJ), 21 runs (101 to 129 atoms): 808 to 4,331 s each on 16 vCPUs (AMD EPYC, Intel Xeon).", "search for low forms with the learned potential PET-MAD and D3(BJ), 2 runs (99 atoms): 2,168 to 2,262 s each on 32 vCPUs (AMD EPYC).", "rev-vdW-DF2 single point in our DFT code, with a search for lower electronic states, 5 runs (99 to 118 atoms): 28 to 135 s each on 16 vCPUs (AMD EPYC, AMD EPYC 9755, Intel Xeon).", "RPBE single point in our DFT code, with a search for lower electronic states, 5 runs (99 to 118 atoms): 36 to 96 s each on 16 vCPUs (AMD EPYC, AMD EPYC 9755, Intel Xeon).", "HSE06-D3(BJ) single point in our DFT code, with a search for lower electronic states (99 atoms): 18 s on one H200.", "ωB97M-V single point in our DFT code, with a search for lower electronic states (99 atoms): 24 s on one H200.", "HSE06-D3(BJ) single point in our DFT code, with a search for lower electronic states, 2 runs (105 to 118 atoms): 16 to 20 s each on one H100.", "ωB97M-V single point in our DFT code, with a search for lower electronic states, 2 runs (105 to 118 atoms): 29 to 32 s each on one H100.", "search for a molecule's low forms with the learned potential OrbMol-v2, 3 runs (2 to 17 atoms): 9 to 41 s each on 8 vCPUs (AMD EPYC).", "r²SCAN+rVV10 relaxation of a molecule in our DFT code, with the learned potential OrbMol-v2 choosing the steps, 4 runs (2 to 17 atoms): 13 to 78 s each on 16 vCPUs (AMD EPYC, Intel Xeon).", "r²SCAN+rVV10 single point of a molecule in our DFT code, with a search for lower electronic states, 4 runs (2 to 17 atoms): 37 to 79 s each on 8 vCPUs (AMD EPYC, Intel Xeon).", "rev-vdW-DF2 single point of a molecule in our DFT code, with a search for lower electronic states, 3 runs (2 to 17 atoms): 21 to 61 s each on 8 vCPUs (AMD EPYC, Intel Xeon).", "RPBE single point of a molecule in our DFT code, with a search for lower electronic states, 3 runs (2 to 17 atoms): 9 to 28 s each on 8 vCPUs (AMD EPYC, Intel Xeon).", "HSE06-D3(BJ) single point of a molecule in our DFT code, with a search for lower electronic states, 2 runs (2 to 13 atoms): 17 to 32 s each on 8 vCPUs (AMD EPYC).", "ωB97M-V single point of a molecule in our DFT code, with a search for lower electronic states, 2 runs (2 to 13 atoms): 60 to 83 s each on 8 vCPUs (AMD EPYC).", "HSE06-D3(BJ) single point in our DFT code, with a search for lower electronic states, 2 runs (101 atoms): 112 to 121 s each on 16 vCPUs (AMD EPYC).", "ωB97M-V single point in our DFT code, with a search for lower electronic states, 2 runs (101 atoms): 477 to 789 s each on 16 vCPUs (AMD EPYC, Intel Xeon).", "HSE06-D3(BJ) single point of a molecule in our DFT code, with a search for lower electronic states (17 atoms): 102 s on 16 vCPUs (Intel Xeon).", "ωB97M-V single point of a molecule in our DFT code, with a search for lower electronic states (17 atoms): 142 s on 16 vCPUs (AMD EPYC)."]}